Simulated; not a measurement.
{"formula": "KAg2MnCl8", "space_group": "P-1", "property": "magnetic ground state among collinear orders", "method": {"name": "r²SCAN+U+rVV10 (U = 1.7 eV on Mn)", "program": "dft", "known_error": "On oxides and halides with a U in our tests, it told rightly whether a magnet has a net moment or is an antiferromagnet in 158 of 184, missed measured ordered moments by 0.3 μB on average, and gave an order to 10 of 11 that really have none. Its competing phases and elements may have used any of our builds. Put on one zero, their energies agreed within 0.13 meV per atom in nine of ten, but about one magnetic run in fifty ended in another state."}, "notes": ["The moments are spins alone, and a site's is that within a sphere whose radius is about 0.4 of its atom's shortest bond.", "A label such as Cl1 counts that element's sites, in the structure's order."], "caution": "Some of these results are doubtful; see the notes after them.", "structure": {"cell": {"a": 6.336, "b": 6.476, "c": 8.055, "alpha": 98.49, "beta": 115.43, "gamma": 80.15}, "sites": [["K", "1a", 0, 0, 0], ["Ag", "2i", 0.4593, 0.3866, 0.7652], ["Mn", "1b", 0, 0, 0.5], ["Cl", "2i", 0.1539, 0.2747, 0.4583], ["Cl", "2i", 0.2422, 0.7406, 0.3537], ["Cl", "2i", 0.2236, 0.4941, 0.9485], ["Cl", "2i", 0.315, 0.9521, 0.7778]], "relaxed_in": "r²SCAN+U+rVV10 (U = 1.7 eV on Mn)", "starting_structure": "a calculated one from the Alexandria database"}, "values": {"magnetic_order": "antiferromagnetic", "kind_of_order_is_decided_in_this_method": true, "net_moment_μB_per_formula_unit": 0.0, "site_moments_μB": {"Ag": [0.34, -0.34], "Mn": [3.68, -3.68], "Cl1": [0.13, -0.13], "Cl2": [0.11, -0.11], "Cl3": [0.26, -0.26], "Cl4": [0.05, -0.05]}, "list_of_orders": [{"order": "the ground state's order (spins opposed in none of the Mn–Mn pairs at 6.34 Å, all at 6.48 Å and all at 7.82 Å)", "energy_meV_per_magnetic_atom": -2.5}, {"order": "spins opposed in none of the Mn–Mn pairs at 6.34 Å, half at 6.48 Å and half at 7.82 Å", "energy_meV_per_magnetic_atom": -1.2}, {"order": "parallel spins on Mn with Ag opposed", "energy_meV_per_magnetic_atom": 0}, {"order": "spins opposed in none of the Mn–Mn pairs at 6.34 Å, none at 6.48 Å and all at 7.82 Å", "energy_meV_per_magnetic_atom": 7.3}, {"order": "spins opposed in all of the Mn–Mn pairs at 6.34 Å, all at 6.48 Å and all at 7.82 Å", "energy_meV_per_magnetic_atom": 21}]}, "ground_state": {"method": "r²SCAN+U+rVV10", "program": "dft", "energy_above_hull_meV_per_atom": 57}, "notes_on_the_results": {"notes": ["By their coarse meshes of k-points, the list's energies can be several meV off.", "The crystal's relaxation moved far from the starting structure.", "Started from a learned potential's guess instead, DFT relaxes the crystal into another form, with space group P-1 and 25.04 Å³ per atom, which is 12 meV per atom lower, and which the energy above the hull doesn't count. That form is antiferromagnetic, with moments of up to 4.43 μB within atomic spheres.", "Spins are parallel out to 6.34 Å, and opposed in all of the Mn–Mn pairs at 6.48 Å and in all at 7.82 Å. The spins form alternating (0 1 −1) layers, 5.0 Å apart. The pairs that Cl bridges at over 140° are Ag–Cl–Mn at 4.93 Å (159°), all opposed.", "This is the lowest state found from 14 collinear starts. The list's distances and energies, per Mn, are from rougher runs with fewer k-points, on the structure relaxed from parallel spins. With the full k-points, and relaxed only where that promised a gain, this state lies 2.5 meV per Mn below the state whose large Mn spins are parallel. Relaxing this order promised next to no gain, so its structure is the one to which the parallel start relaxed. The list leaves out further states, from +14.0 up.", "The electrons with a U may settle in several states, and this is the lowest that a search found in this cell.", "The crystal has moments on Ag, which has no U, and in our tests on such compounds the gap in r²SCAN+U+rVV10 was typically a third of HSE06's."]}}